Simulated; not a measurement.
{"formula": "MnFe2(PO4)2·2H2O", "space_group": "P-1", "property": "altermagnetism and spin splitting", "method": {"name": "r²SCAN+U (U = 1.7 eV on Mn and 2.5 eV on Fe)", "program": "dft", "known_error": "Its classing of a given order agreed with a second analysis for all 137 antiferromagnets in our tests, so it is as sure as the calculated order and structure."}, "notes": ["These values belong to the calculated collinear order, which may well not be the real one, and another order would have others.", "The remaining notes are on the crystal's structure and ground state.", "In our tests on oxides, the gap in r²SCAN with a U missed measured ones by 0.5 eV on average, and was about as often too wide as too narrow.", "r²SCAN+U can choose the wrong magnetic order, or give one to a crystal that really has none."], "values": {"is_altermagnet": false, "largest_spin_moment_within_a_sphere_μB": 4.25}, "structure": {"cell": {"a": 5.475, "b": 5.63, "c": 6.249, "alpha": 99.87, "beta": 94.83, "gamma": 109.43}, "sites": [["Mn", "1a", 0, 0, 0], ["Fe", "2i", 0.3902, 0.728, 0.7693], ["H", "2i", 0.0355, 0.8074, 0.5454], ["H", "2i", 0.2653, 0.0776, 0.6259], ["P", "2i", 0.2547, 0.6257, 0.2451], ["O", "2i", 0.0212, 0.4163, 0.7009], ["O", "2i", 0.1326, 0.9399, 0.6788], ["O", "2i", 0.2836, 0.3724, 0.1281], ["O", "2i", 0.3145, 0.8277, 0.0929], ["O", "2i", 0.4631, 0.7346, 0.4526]], "relaxed_in": "r²SCAN+U (U = 1.7 eV on Mn and 2.5 eV on Fe)", "starting_structure": "a calculated one from the Open Quantum Materials Database"}, "ground_state": {"method": "r²SCAN+U", "program": "dft", "energy_above_hull_meV_per_atom": 25, "magnetic_order": "antiferromagnetic"}, "notes_on_the_results": {"notes": ["In the calculated order, spins are parallel out to 3.62 Å, and opposed in all of the Fe–Fe pairs at 4.38 Å and in all of the Fe–Mn pairs at 4.49 Å. The real crystal's pattern can be another.", "It isn't an altermagnet, since a translation takes one spin's atoms to the other's, which makes the two spins' bands the same at every k-point. None of the orders that were searched is one."]}}